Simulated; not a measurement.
{"formula": "Sn2OF2", "space_group": "C2/m", "property": "surface energy and band edges", "of": {"face": "(1 0 0)", "termination": "Sn, with 2 F at 1.02 Å beneath it as cut"}, "method": {"name": "r²SCAN+rVV10 on a slab, with HSE06 for the band edges that are marked so", "program": "dft", "known_error": "In our tests on ten faces, ionisation energies were on average 0.4 eV off in HSE06 and 0.8 in r²SCAN, and up to 1.1 and 1.7 too low (MgO), and seven faces' affinities 0.3 and 0.4 eV off on average, and up to 0.9 and 1.2; the surface energy is untested."}, "notes": ["Layers, chains or molecules can stay where the learned potential left them, with forces under the limit, so the outer atoms' moves are unsure.", "The cut isn't flat, but goes round some atoms.", "The cut breaks only long contacts, 10.1 Sn–F (2.72 Å) per nm², for the two new faces together.", "The slab is bare and stoichiometric. A learned potential (PET-OMat) chose its cut and starting positions, from which r²SCAN+rVV10 relaxed it, with its middle held. A reconstruction may have been missed.", "The values leave out spin–orbit coupling.", "The remaining notes are on the crystal's structure and ground state.", "The gap in r²SCAN+rVV10 is typically 20 to 30% too narrow, by our tests."], "caution": "The crystal's structure or ground state is in some doubt; see the notes after the results.", "structure": {"cell": {"a": 9.216, "b": 7.872, "c": 5.013, "beta": 97.35}, "sites": [["Sn", "4g", 0, 0.2083, 0], ["Sn", "4i", 0.288, 0, 0.4861], ["O", "4i", 0.1071, 0, 0.1987], ["F", "8j", 0.1768, 0.1816, 0.7046]], "relaxed_in": "r²SCAN+rVV10", "starting_structure": "a measured one from the Crystallography Open Database", "slab": {"atoms": 50, "thickness_A": 22.9, "surface_cell": {"a": 5.01, "b": 7.87, "gamma": 90.0}}}, "values": {"surface_energy_J_per_m2": 0.27, "ionisation_energy_eV": 5.05, "electron_affinity_eV": 2.43, "ionisation_energy_hse06_eV": 5.25, "electron_affinity_hse06_eV": 2.13, "gap_at_face_eV": 2.62, "tensile_surface_stress_averaged_over_directions_N_per_m": 0.0, "outer_atoms_move_out_from_slab_middle_A": {"Sn": -0.21}}, "ground_state": {"method": "r²SCAN+rVV10", "program": "dft", "energy_above_hull_meV_per_atom": 12, "magnetic_order": "none"}, "notes_on_the_results": {"notes": ["The remaining notes are on the crystal's structure and ground state.", "Learned potentials relaxed some other structures of this formula and put them higher, and DFT didn't calculate them, so one may still be lower."]}, "run_times": {"this_property": ["The learned potential PET-OMat, first guess at the structure, which DFT may not use (10 atoms): 8 s on 4 vCPUs (Intel Xeon).", "The learned potential PET-OMat, screening and relaxations of candidate slabs, 3 runs (at most 128 atoms): from 81 s (1 face) to 2.6 min (12 faces) on 16 vCPUs, summing to 6.0 min.", "r²SCAN+rVV10 relaxation in a fixed cell, 6 runs (cell with vacuum): from 19 s (40 atoms, 12 k-points, 2 steps) to 38 s (50 atoms, 8 k-points, 6 steps) on 16 vCPUs (AMD EPYC), summing to 2.8 min.", "r²SCAN+rVV10 single point, 6 runs (cell with vacuum): from 14 s (30 atoms, 16 k-points) to 29 s (50 atoms, 12 k-points) on 16 vCPUs (AMD EPYC), summing to 1.8 min.", "r²SCAN+rVV10 single point, 6 runs: from 8 s (10 atoms, 72 k-points) to 31 s (30 atoms, 6 k-points, cell with vacuum) on 4 vCPUs (AMD EPYC), summing to 1.9 min.", "r²SCAN+rVV10 single point with band energies, 3 runs (cell with vacuum): from 37 s (50 atoms, 12 k-points, bands at 22 k-points) to 43 s (40 atoms, 16 k-points, bands at 29 k-points) on 16 vCPUs (AMD EPYC), summing to 2.0 min.", "r²SCAN+rVV10 single point with band energies, 2 runs (10 atoms, bands at 1 k-point): 6 s (54 k-points) and 6 s (50 k-points) on 4 vCPUs (AMD EPYC).", "HSE06 single point with band energies (10 atoms, 54 k-points, bands at 4 k-points): 20 s on 16 vCPUs (AMD EPYC).", "HSE06 single point, 3 runs (30 atoms, 6 k-points, cell with vacuum): 3.4 to 4.2 min each on 16 vCPUs (AMD EPYC), summing to 12 min.", "Together these used 6.6 vCPU-hours.", "These runs were for 3 cuts of its faces together."]}}